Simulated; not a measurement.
{"formula": "SrGdAuSe3", "space_group": "Cmcm", "property": "effective masses", "method": {"name": "r²SCAN+rVV10 without spin–orbit coupling or phonons, as the bare bands' conductivity masses, averaged over each edge's carriers at 300 K", "program": "The DFT code and BoltzTraP2 26.3.1", "known_error": "We have no test on magnets, whose masses depend strongly on the functional."}, "notes": ["A carrier's mass is the harmonic mean over directions.", "The distance to the next band is the least at one k-point, among the states within 0.1 eV of the edge.", "Spin–orbit coupling on its heavy atoms can change the masses markedly.", "The moments are held in their order, which a real crystal may have lost at 300 K. Another order, even of nearly the same energy, can halve or double a heavy mass.", "Coordinates of k are in the reciprocal axes of the conventional cell.", "The remaining notes are on the crystal's structure and ground state.", "The gap in r²SCAN+rVV10 is typically 20 to 30% too narrow, by our tests.", "r²SCAN+rVV10 can choose the wrong magnetic order, or give one to a crystal that really has none."], "caution": "Some of these results are doubtful; see the notes after them.", "values": {"electron_mass_mₑ": 0.75, "electron_masses_by_direction_mₑ": {"along a": 0.36, "along b": 1.0, "along c": 3.8}, "electron_density_of_states_mass_mₑ": 1.5, "effective_density_of_conduction_states_at_300_K_per_cm3": 4.4e+19, "conduction_bottom_at": "zone-boundary point k = (0, 1, 0.5)", "distance_to_the_next_conduction_band_of_its_spin_eV": 0.17, "hole_mass_mₑ": 0.66, "hole_masses_by_direction_mₑ": {"along a": 0.33, "along c": 1.1, "along b": 1.6}, "hole_density_of_states_mass_mₑ": 0.8, "effective_density_of_valence_states_at_300_K_per_cm3": 1.8e+19, "valence_top_at": "Γ", "distance_to_the_next_valence_band_of_its_spin_eV": 0.02}, "structure": {"cell": {"a": 4.142, "b": 13.745, "c": 10.665}, "sites": [["Sr", "4c", 0, 0.243, 0.25], ["Gd", "4a", 0, 0, 0], ["Au", "4c", 0, 0.5322, 0.25], ["Se", "4c", 0, 0.9105, 0.25], ["Se", "8f", 0, 0.3558, 0.5557]], "relaxed_in": "r²SCAN+rVV10", "starting_structure": "a calculated one from the Alexandria database"}, "ground_state": {"method": "r²SCAN+rVV10", "program": "dft", "energy_above_hull_meV_per_atom": 36, "magnetic_order": "antiferromagnetic", "kind_of_order_is_decided_in_this_method": false}, "notes_on_the_results": {"notes": ["HSE06 puts the conduction bottom at zone-boundary point k = (0, 1, 0), so the electrons' masses may differ from these.", "The remaining notes are on the crystal's structure and ground state.", "The magnetic order is undecided, since the lowest states are too close to rank with confidence.", "The gap depends on the order: in r²SCAN+rVV10 and on the same k-points, another state, with a net moment of 7.0 μB per formula unit, has a gap that is 0.15 eV narrower."]}, "run_times": {"this_property": ["r²SCAN+rVV10 single point with band energies, 6 runs (12 atoms, 144 k-points, spin-polarised): from 30 s (bands at 50 k-points) to 2.2 min (bands at 320 k-points) on 16 vCPUs (Intel Xeon), summing to 7.5 min.", "BoltzTraP2, band interpolation and Boltzmann transport (12 atoms, 16 bands, 688 irreducible k-points): 25 s on 4 vCPUs (AMD EPYC).", "Together these used 2.0 vCPU-hours."]}}